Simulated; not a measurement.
{"formula": "LiTl2CrF6", "space_group": "Fm-3m", "property": "magnetic ground state among collinear orders", "method": {"name": "r²SCAN+U (U = 1 eV on Cr)", "program": "dft", "known_error": "On oxides and halides with a U in our tests, it told rightly whether a magnet has a net moment or is an antiferromagnet in 158 of 184, missed measured ordered moments by 0.3 μB on average, and gave an order to 10 of 11 that really have none. Its competing phases and elements may have used any of our builds. Put on one zero, their energies agreed within 0.13 meV per atom in nine of ten, but about one magnetic run in fifty ended in another state."}, "notes": ["The moments are spins alone, and a site's is that within a sphere whose radius is about 0.4 of its atom's shortest bond.", "The values with spin–orbit coupling rest on a further run, with no atom moved and the spins started along c. All the others leave it out.", "In our tests on five chlorides and bromides, the gap in r²SCAN with a U was up to 1.5 eV too narrow. We have tested no fluoride, whose gap may be several eV too narrow."], "caution": "Some of these results are doubtful; see the notes after them.", "structure": {"cell": {"a": 8.214}, "sites": [["Li", "4a", 0, 0, 0], ["Tl", "8c", 0.25, 0.25, 0.25], ["Cr", "4b", 0.5, 0.5, 0.5], ["F", "24e", 0.2646, 0, 0]], "relaxed_in": "r²SCAN+U (U = 1 eV on Cr)", "starting_structure": "a calculated one from the Open Quantum Materials Database"}, "values": {"magnetic_order": "ferromagnetic", "kind_of_order_is_decided_in_this_method": false, "net_moment_μB_per_formula_unit": 3.0, "magnetisation_T": 0.25, "site_moments_μB": {"Cr": 2.43}, "with_spin_orbit": {"sizes_of_spin_moments_μB": {"Cr": 2.43}, "net_spin_moment_μB_per_formula_unit": 3.0}, "without_it_on_the_same_k_points": {"sizes_of_spin_moments_μB": {"Cr": 2.43}, "net_spin_moment_μB_per_formula_unit": 3.0}, "list_of_orders": [{"order": "spins opposed in 2/3 of the Cr–Cr pairs at 5.81 Å", "energy_meV_per_magnetic_atom": -0.2}, {"order": "spins opposed in half of the Cr–Cr pairs at 5.81 Å", "energy_meV_per_magnetic_atom": -0.1}, {"order": "parallel spins", "energy_meV_per_magnetic_atom": 0}, {"order": "no moments", "energy_meV_per_magnetic_atom": 3857}]}, "ground_state": {"method": "r²SCAN+U", "program": "dft", "energy_above_hull_meV_per_atom": 0}, "notes_on_the_results": {"notes": ["By their coarse meshes of k-points, the list's energies can be several meV off.", "The lowest orders that were compared lie within 1 meV per magnetic atom of each other, so in this method the crystal would order only below about 10 K, if at all, unless other pairs of spins couple more strongly.", "The magnetic order is undecided, since the lowest states are too close to rank with confidence. One of them has opposed spins and no net moment, and the values are for another.", "No state is clearly lower than this one, of those found from four collinear starts. The list's distances and energies, per Cr, are from rougher runs with fewer k-points, on the structure relaxed from parallel spins. With the full k-points, and relaxed only where that promised a gain, the best other state lies 0.2 meV per Cr lower. That is so slight that parallel spins are shown by convention. The gap depends on the order: in r²SCAN+U and on the same k-points, another state, with opposed spins and no net moment, has a gap that is 0.21 eV wider. In the list, the state at +3857 is a metal."]}}